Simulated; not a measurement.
{"property": "capture of carriers at a defect's level", "host": "β-Si₃N₄", "formula": "Si3N4", "space_group": "P6_3/m", "defect": "P on a site of Si next to an interstitial O", "symbol": "P_Si–O_i", "level": "(-2/-3)", "method": "Every value is calculated by DFT, and not measured, in our plane-wave PAW DFT code. Each is under its method's name: the screened hybrid HSE06; DD-r²SCAN, which is r²SCAN with a share of 1/ε∞ = 0.248 of unscreened exact exchange; the middle-range hybrid HISS; or plain r²SCAN, whose gap is too narrow. The cell has 168 sites, on r²SCAN's lattice, with one mean-value k-point and smooth cutoffs centred on 510 eV (HSE06 and HISS) and 540 eV (DD-r²SCAN and r²SCAN). Each charge's start came from a search of many sites, shapes and spins in r²SCAN and HSE06, on an earlier build. HSE06 relaxed those starts. To find two states that a downhill path joins, one charge's structure is then given the other charge and relaxed. Each method relaxed both states at those spins, and followed each along the line through the minima, with closed shells kept unpolarised. Lower electronic states were searched for at both minima's structures, and not at the other points. The points take a looser SCF tolerance than the default, which moved a test's energy by under 0.2 meV. Where the carrier leaves its orbital on the defect, the difference of the two curves is extended as a straight line. Levels have Kumagai and Oba's correction (Phys. Rev. B 89, 195205), and count from that method's own band edges. The ions beyond the cell are added, as a second vibration that a point charge displaces, to the relaxation energies, Huang–Rhys factors, light, barriers and cross-sections. Cross-sections follow Alkauskas, Yan and Van de Walle (Phys. Rev. B 90, 075202), on each method's anharmonic curves. All take HSE06's electron–phonon coupling with the bands within 26 meV of the edge, uncorrected for the cell's charge, and a point charge's Sommerfeld factor at HSE06's harmonic mean mass. That analysis is by our own code. There is no spin–orbit coupling, dispersion term, vibrational entropy or narrowing of the gap by vibrations.", "lab_check": {"result": "This kind missed most of the marks that were set before it was compared with measurements. Only its levels passed. The figures are HSE06's, mostly for Si, Ge and GaN, and no gate oxide or silicon nitride was checked.", "levels": "Passed in HSE06 and DD-r²SCAN, and missed in the other two. 55 of 57 were found, and missed by 0.13 eV on average (10% of the gap), and by up to 0.67. DD-r²SCAN's missed by 0.13, HISS's by 0.18 and r²SCAN's by 0.28. Differences within a host missed by 0.14 eV, which is 90% of their mean size, though those over 0.2 eV had the right sign in 93% of pairs. The only three in oxides (Ga₂O₃ and ZnO) were all about 0.4 eV too shallow (34 to 71% of their depth). HSE06's gaps of GaN and AlN are 8% too narrow, and the other hybrids' 5 to 16% too wide. Oxides' gaps may be further off.", "relaxation_energies": "Missed. 20 were too large by 0.17 eV on average (53% of the measured mean), as an offset and not a factor, and the other hybrids' were larger still. In GaN about 0.07 eV of that comes from how the measured ones are defined. Changes within a host were good to 28%, and those over 0.1 eV had the right sign in 96% of pairs. Ten phonon energies were 37% too low, largely as they leave out the ions beyond the cell.", "light": "Missed. All 16 energies were too low, by 0.45 eV on average (17%; DD-r²SCAN's missed by 12% and HISS's by 11%) and by up to 1.3 in ZnO, though changes over 0.2 eV within a host all had the right sign. Ten widths in GaN were within 11% on average, but their order was unreliable.", "cross_sections": "Missed badly. 30 of 44 got a value. The 16 that release under three times their relaxation energy were off by a median factor of 10, and by up to 10⁵. The other 14 were off by a median factor of about 6,000, and by up to 10¹⁰ or more, nearly all too low, as were all 7 at attractive centres.", "barriers": "Missed. The cross-sections' own had a value for only 11, which missed by 0.02 eV on average, or as much as their size. Of the 16 classical barriers on the curves, 8 were under 0.1 eV, and the rest were 0.12 to 2.3 eV. So a high barrier or a small cross-section here doesn't show that the real capture is slow."}, "known_error": "A random sample, of 69 levels of 25 defects, was repeated in HSE06 in a cell about twice as large, at one k-point. In gaps over 2 eV the levels moved by 0.3% of the gap on average, the relaxation energies by 1.5% of their mean and the barriers by 5% of theirs. In narrower gaps those were 1.3%, 7% and 27%, the last mostly in a few cases. Cross-sections typically moved under twofold, but at worst by over 10⁵ (in Ge). By the later, fuller set of those repeats, about one in nine distances between the minima, and one in seven Huang–Rhys factors, moved by 10% or more. Searching 26 crossings in all coordinates changed their barriers by about 20% of their mean, and lowered 5 by over 0.1 eV. In a small cell, VASP's HSE06 repeated 172 sums of the two relaxation energies to 0.3% of their mean in the wider gaps, and to 0.5% in the narrower. In one more it ended in another electronic state, and was 55% higher. A barrier that rests on an extended curve is rough. Searching 61 defects again, with three times the random moves, found a lower state at 7 of their 183 stable charges (4%).", "definitions": "Q is the mass-weighted distance along the straight line from the higher charge's minimum (x = 0) to the lower's (x = 1). A charge's relaxation energy is its energy at the other's structure above its own minimum. Its phonon energy is from the cell's curvature along Q about that minimum, and its Huang–Rhys factor counts the phonons in its relaxation. A barrier on the curves is the least classical energy at which the two states meet, with the carrier at its band's edge. Tunnelling or a crossing off the line can make a real activation energy far lower, and a repulsive centre's field adds to it. Marcus's is (released − λ)²/4λ, for the mean relaxation energy λ, where the two are within twofold. A capture is inverted if it releases more than the final charge's relaxation energy. Light's energies are vertical ones, between the level and that band's edge. They're given where they lie in the gap and both charges keep the carrier on the defect, and don't show that it glows. A width is at half height, for a Gaussian. It takes one vibration along the line for all those in the cell, and so is narrower than they would give wherever soft and stiff ones both take part. A cross-section is for direct capture by many phonons alone, into one final structure, and is the coefficient over √(3kT/m), with the density-of-states mass. It leaves out capture through excited or hydrogen-like states, other vibrations, Auger capture and light, so a real one can be far larger. The carrier is taken to be in its band, though many oxides trap holes by themselves. A host's atom between the sites, with an empty site beside it, has sometimes just swung aside by about 1 Å, with its bonds whole. A small v is a vacancy.", "notes_with_values_in_HSE06_unless_they_name_another_method": ["Some of these results are doubtful; see the notes after them."], "band_gap_eV": {"HSE06": 5.77, "DD-r²SCAN": 6.95, "HISS": 6.62, "r²SCAN": 4.99}, "level_above_valence_band_eV": {"HSE06": 4.48, "DD-r²SCAN": 5.41, "HISS": 5.38, "r²SCAN": 4.01}, "distance_between_the_minima_u½Å": {"HSE06": 8.2, "DD-r²SCAN": 8.24, "HISS": 8.26, "r²SCAN": 8.49}, "longest_move_of_an_atom_Å": {"HSE06": 1.11, "DD-r²SCAN": 1.09, "HISS": 1.09, "r²SCAN": 1.18}, "part_of_each_relaxation_energy_from_ions_beyond_the_cell_eV": 0.21, "states": [{"charge": -2, "net_spin_μB": 1, "structure_in_HSE06": "One O lies between the sites, with 1 P at 1.51 Å, 7 N at 2.45 to 2.93 Å and 4 Si at 2.78 to 2.94 Å. One P lies 0.89 Å from a 4-fold site of Si, with 1 O at 1.51 Å and 3 N at 1.77 to 1.90 Å. Those two atoms are 1.51 Å apart. Only an atom's twelve nearest neighbours are counted, and others may be as near as the last.", "relaxation_energy_eV": {"HSE06": 1.58, "DD-r²SCAN": 2.01, "HISS": 2.08, "r²SCAN": 1.66}, "phonon_energy_meV": {"HSE06": 30, "DD-r²SCAN": 31, "HISS": 32, "r²SCAN": 31}, "Huang_Rhys_factor": {"HSE06": 47.0, "DD-r²SCAN": 59.0, "HISS": 61.0, "r²SCAN": 48.0}}, {"charge": -3, "net_spin_μB": 0, "structure_in_HSE06": "One O lies between the sites, with 1 P at 1.71 Å, 1 Si at 1.79 Å and 1 N at 2.30 Å. One P lies 0.53 Å from a 4-fold site of Si, with 1 O at 1.71 Å, 4 N at 1.77 to 2.06 Å and 1 Si at 2.16 Å. Those two atoms are 1.71 Å apart. Of the host's other atoms, these have drawn together: N–Si from 3.11 to 1.86 Å.", "relaxation_energy_eV": {"HSE06": 2.36, "DD-r²SCAN": 2.23, "HISS": 2.27, "r²SCAN": 2.19}, "phonon_energy_meV": {"HSE06": 56, "DD-r²SCAN": 56, "HISS": 56, "r²SCAN": 56}, "Huang_Rhys_factor": {"HSE06": 40.0, "DD-r²SCAN": 38.0, "HISS": 38.0, "r²SCAN": 37.0}}], "electron_capture": {"reaction": "P_Si–O_i(-2) + e⁻ → P_Si–O_i(-3)", "centre": "repulsive", "energy_released_eV": {"HSE06": 1.28, "DD-r²SCAN": 1.54, "HISS": 1.24, "r²SCAN": 0.98}, "Marcus's_barrier_eV": {"HSE06": 0.06, "DD-r²SCAN": 0.04, "HISS": 0.1, "r²SCAN": 0.12}, "absorbed_light_that_frees_the_carrier_eV": {"HSE06": 2.87, "DD-r²SCAN": 3.55, "HISS": 3.33, "r²SCAN": 2.64}, "doubts_on_the_cross_section": "A point charge overstates the repulsion of so heavy or weakly screened a carrier.", "direct_multiphonon_cross_section_at_300_K_cm²": {"HSE06": "under 1e-24", "DD-r²SCAN": "under 1e-24", "HISS": "under 1e-24", "r²SCAN": "under 1e-24"}, "in_HSE06": {"coupling_eV_per_u½Å": 0.029, "coupling_taken_at": "P_Si–O_i(-3)", "Sommerfeld_factor_at_300_K": 1.1e-05}}, "hole_capture": {"reaction": "P_Si–O_i(-3) + h⁺ → P_Si–O_i(-2)", "centre": "attractive", "energy_released_eV": {"HSE06": 4.48, "DD-r²SCAN": 5.41, "HISS": 5.38, "r²SCAN": 4.01}, "barrier_on_the_curves_eV": {"HSE06": "not found, as too few points count", "DD-r²SCAN": "not found, as too few points count", "HISS": "over 2.5", "r²SCAN": "not found, as too few points count"}, "Marcus's_barrier_eV": {"HSE06": 0.8, "DD-r²SCAN": 1.28, "HISS": 1.18, "r²SCAN": 0.57}, "emitted_light_eV": {"HSE06": 2.9, "DD-r²SCAN": 3.41, "HISS": 3.3, "r²SCAN": 2.35}, "its_width_at_0_K_eV": {"HSE06": 0.54, "DD-r²SCAN": 0.56, "HISS": 0.56, "r²SCAN": 0.53}, "doubts_on_the_cross_section": "An attractive centre often captures much faster through its hydrogen-like states.", "direct_multiphonon_cross_section_at_300_K_cm²": {"HISS": "under 1e-24"}, "in_HSE06": {"coupling_eV_per_u½Å": 0.017, "coupling_taken_at": "P_Si–O_i(-2)", "Sommerfeld_factor_at_300_K": 62.0}}, "agreement_between_methods": {"the_level_lies": {"in the gap's upper half": "HSE06, DD-r²SCAN, HISS and r²SCAN"}, "the_electron's_capture_is": {"not inverted": "HSE06, DD-r²SCAN, HISS and r²SCAN"}, "the_hole's_capture_is": {"inverted": "HSE06, DD-r²SCAN, HISS and r²SCAN"}, "range_of_λ_among_the_hybrids_as_percent_of_its_mean": 10}, "atoms_in_HSE06": {"orbital_that_takes_the_carrier": "By Löwdin's projections at x = 0.5 and one k-point, which can make like atoms differ, it has 34% on P1 (mostly s), 16% on N3 (mostly p), 8% on Si2 (mostly p), 8% on N1 (mostly p) and 6% on N4 (mostly p), and 4% on the half of the atoms that is furthest from the defect.", "bonds_and_near_distances_that_change_most_Å_from_-2_to_-3": ["Si1–O1 2.936 → 1.786", "N3–Si3 2.983 → 1.855", "Si2–P1 2.971 → 2.157", "N4–P1 2.696 → 1.883", "N2–P1 1.781 → 2.059", "Si3–N5 1.748 → 1.983"], "columns": "atom | place at x = 0, in Å from the defect's middle | move to x = 1, in Å | moments at x = 0 and 1, in μB | Bader charges likewise", "nearest_atoms": ["O1 | -0.67 0.34 -0.06 | 0.78 0.13 -0.78 | 0.01 0.00 | -1.56 -1.57", "P1 | 0.67 -0.34 0.06 | 0.63 -0.33 -0.46 | 0.36 0.00 | 2.76 1.97", "N1 | 0.03 -1.99 0.15 | 0.04 0.14 -0.02 | 0.10 0.00 | -2.29 -2.30", "N2 | 1.32 0.30 1.59 | 0.08 -0.07 -0.14 | 0.07 0.00 | -2.28 -2.19", "N3 | 1.51 0.39 -1.47 | 0.84 0.11 0.05 | 0.14 0.00 | -2.19 -2.24", "N4 | 2.93 -1.82 0.12 | -0.13 0.11 -0.01 | 0.03 0.00 | -2.29 -2.24", "Si1 | 1.30 2.07 -1.39 | -0.12 -0.23 0.13 | 0.04 0.00 | 3.18 3.20", "Si2 | 1.49 -0.68 -2.77 | 0.03 -0.12 0.24 | 0.02 0.00 | 3.19 3.06", "Si3 | 4.23 1.60 -1.34 | -0.31 -0.12 -0.02 | 0.00 0.00 | 3.19 3.17", "N5 | 5.65 2.62 -1.35 | -0.11 -0.01 0.01 | 0.00 0.00 | -2.40 -2.35"]}, "curves_in_HSE06": {"columns": "x | Q in u½Å | the cell's energy in eV above its own minimum, of P_Si–O_i(-2) | of P_Si–O_i(-3). Brackets mark a point that the curve leaves out, as one charge's electrons are changing their state there or before it, and a dash one that wasn't obtained.", "points": ["-0.53 | -4.31 | 2.601 | 4.761", "-0.39 | -3.21 | 1.406 | 3.632", "-0.26 | -2.16 | 0.615 | 2.865", "-0.14 | -1.19 | 0.176 | 2.408", "0.00 | 0.00 | 0.000 | 2.153", "0.10 | 0.82 | 0.070 | 2.133", "0.20 | 1.64 | 0.249 | 2.190", "0.30 | 2.46 | 0.472 | 2.260", "0.40 | 3.28 | 0.656 | 2.258", "0.50 | 4.10 | 0.739 | 2.107", "0.60 | 4.92 | 0.732 | 1.761", "0.70 | 5.74 | 0.697 | 1.247", "0.80 | 6.56 | 0.717 | 0.675", "0.90 | 7.38 | 0.900 | 0.201", "1.00 | 8.20 | 1.379 | 0.000", "1.09 | 8.91 | 2.176 | 0.208", "1.15 | 9.38 | 2.975 | 0.630", "1.21 | 9.90 | 4.161 | 1.434", "1.27 | 10.40 | (5.651) | 2.637"]}, "host_crystal": {"primitive_cell_Å": ["0.0000 0.0000 -2.9061", "3.8027 -6.5865 0.0000", "-7.6055 0.0000 0.0000"], "supercell_matrix": [[0, 2, 1], [0, 1, -1], [-4, -1, 0]], "nearest_image_Å": 13.2, "means_over_directions_in_r²SCAN": {"optical_permittivity": 4.02, "static_permittivity": 7.75, "mean_longitudinal_optical_phonon_meV": 130}, "masses_of_one_band_and_valley_in_HSE06": {"electron": {"density_of_states": 0.71, "harmonic_mean": 0.47}, "hole": {"density_of_states": 1.0, "harmonic_mean": 0.96}}}, "notes_on_the_results": {"notes_with_values_in_HSE06_unless_they_name_another_method": ["P_Si–O_i(-2) is never the lowest charge (a negative U), by at least 1.14 eV: -1 and -3 are equal at 4.87 eV from the valence band's edge.", "This P_Si–O_i(-3) lies 0.75 eV above the lowest that was found at that charge, and so is metastable. The level between the two charges' lowest states is at 3.73 eV from the valence band's edge.", "In HSE06, DD-r²SCAN, HISS and r²SCAN a curve has a hump between the minima, so the straight line is a poor path, and its barriers, phonon energies and cross-sections may be far off.", "In HISS the bound on the hole's barrier holds only on this straight line. Two parabolas with the mean relaxation energy would cross at under half that height, so a bent path may be far lower."]}, "run_times": ["HSE06 relaxation and search for lower electronic states in our DFT code, 4 runs (169 atoms): 24 to 29 s each on one H100.", "HSE06 in our DFT code: both charges' relaxations, the points of both curves, and the searches for lower electronic states (169 atoms): 187 s on one H100.", "HSE06 relaxation of the perfect supercell, and band edges in the primitive cell, in our DFT code (168 atoms): 12 s on one H200.", "HSE06 electron–phonon couplings with the band edges in our DFT code (169 atoms): 114 s on one H100.", "DD-r²SCAN in our DFT code: both charges' relaxations, the points of both curves, and the searches for lower electronic states (169 atoms): 251 s on one H100.", "DD-r²SCAN relaxation of the perfect supercell, and band edges in the primitive cell, in our DFT code (168 atoms): 16 s on one H200.", "HISS in our DFT code: both charges' relaxations, the points of both curves, and the searches for lower electronic states (169 atoms): 273 s on one H100.", "HISS relaxation of the perfect supercell, and band edges in the primitive cell, in our DFT code (168 atoms): 27 s on one H200.", "r²SCAN in our DFT code: both charges' relaxations, the points of both curves, and the searches for lower electronic states (169 atoms): 824 s on 32 vCPUs (AMD EPYC 9755).", "r²SCAN relaxation of the perfect supercell, and band edges in the primitive cell, in our DFT code (168 atoms): 9 s on 32 vCPUs (AMD EPYC)."]}